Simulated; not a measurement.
{"formula": "KCu4Se3", "space_group": "P4/mmm", "property": "phonon-limited electrical resistivity", "method": {"name": "Harmonic phonons and their coupling to the electrons by linear response in r²SCAN, without spin–orbit coupling, and then the Boltzmann equation, whose result our own script scales to the converged plasma energy", "program": "dft", "known_error": "In our tests it gave 0.35 to 1.6 times the measured resistivities of 37 compounds, and typically 0.85 times."}, "notes": ["The mesh of phonons stands for a supercell 11 Å wide. The electrons' smearing of 0.4 eV, with which the phonons were calculated, can hide a weak charge-density wave. For the sums over the Fermi surface, the phonons and their coupling were interpolated onto a much denser mesh.", "The resistivity that is given without an axis is the inverse of the conductivity's mean over directions, the mean free path is a mean too, and the plasma energy a root mean square.", "In our tests on 20 superconductors, λ in r²SCAN was typically 1.5 times the value inferred from experiment."], "caution": "Some of these results are doubtful; see the notes after them.", "values": {"resistivity_300K_microohm_cm": 82, "resistivity_by_axis_300K_microohm_cm": {"a": 60, "c": 270}, "resistivity_rise_300K_percent_per_K": 0.34, "resistivity_77K_microohm_cm": 18, "resistivity_of_8nm_wire_along_best_of_three_axes_300K_microohm_cm": 87, "current_weighted_mean_free_path_300K_nm": 4.4, "drude_lifetime_300K_fs": 12, "electronic_thermal_conductivity_by_wiedemann_franz_300K_W_per_m_K": 9.0, "plasma_energy_eV": 2.3, "plasma_energy_by_axis_eV": {"a": 2.6, "c": 1.2}, "root_mean_square_fermi_speed_1e6_m_per_s": 0.32, "states_of_both_spins_at_fermi_level_per_eV_per_atom": 0.38, "electron_phonon_coupling_lambda": 0.31, "transport_electron_phonon_coupling": 0.37, "phonon_energy_below_which_half_of_the_transport_coupling_lies_meV": 6.6, "phonon_energy_below_which_half_of_the_resistivity_at_77K_lies_meV": 5.0}, "measured": ["Measured: resistivity 180 μΩ cm (single crystal, 300 K, dc four-probe)."], "structure": {"cell": {"a": 3.975, "c": 9.829}, "sites": [["K", "1a", 0, 0, 0], ["Cu", "4i", 0, 0.5, 0.339], ["Se", "1b", 0, 0, 0.5], ["Se", "2h", 0.5, 0.5, 0.1996]], "relaxed_in": "r²SCAN", "starting_structure": "a measured one from the Crystallography Open Database"}, "ground_state": {"method": "r²SCAN", "program": "dft", "energy_above_hull_meV_per_atom": 13, "magnetic_order": "none"}, "notes_on_the_results": {"notes": ["In μΩ cm, the resistivity is 1207 times the transport coupling, λ_tr, over the square of the plasma energy in eV, times 0.99 for how fully 300 K excites the phonons, and times 0.96 for the rest: the current favours the states that scatter least, and the bands change within kT of the Fermi level. The rise with temperature and the value at 77 K are by Ziman's formula, which at 77 K lay 10 to 80% above the full Boltzmann equation in our tests.", "The wire is a square one along a, the best of three directions at right angles, whose walls scatter every electron diffusely. Wires in other directions may differ: in our two tests on cubic metals, they gave up to 7% more in NiAl, and about twice as much in ReO₃.", "The mean free path isn't scaled to the converged plasma energy, and its convergence with the mesh for the Fermi surface wasn't checked. With an eighth of the points on the mesh for the Fermi surface, the resistivity comes out 2% lower, and changes by up to 3% along single directions, and the wire's differs by 2%. The full mesh's density of states is within 3% of the converged one. The phonons' own mesh wasn't refined. At q = (0, 0, 0.5), q = (0.5, 0, 0.5) and q = (0.5, 0.5, 0.5) in the reciprocal axes of the cell that is given, where a distortion would double the primitive cell, the phonons are merely interpolated, so an instability there could be missed."]}, "run_times": {"this_property": ["r²SCAN single point, 2 runs (8 atoms): 12 s (64 k-points) and 25 s (588 k-points) on 4 vCPUs (Intel Xeon).", "r²SCAN relaxation (8 atoms, 256 k-points, 2 steps): 20 s on 4 vCPUs (Intel Xeon).", "r²SCAN DFPT electron–phonon coupling with its ground state, Boltzmann resistivity and Eliashberg equations (8 atoms, 216 k-points, 8-point q-mesh, 4,096-point fine k- and q-mesh): 21 min on 60 vCPUs (AMD EPYC).", "Together these used 21 vCPU-hours."]}}